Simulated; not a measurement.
{"material": "HfO2 with Si on 3.12% of the cation sites and Sn on 3.12% of the cation sites, stress-free", "series": ["Fluorite oxides with 1 Si on cation sites and 1 Sn on cation sites, in a cell of 32 formula units, stress-free: the host changes", "HfO2 with 1 Si on cation sites and 1 X on cation sites, in a cell of 32 formula units, stress-free: the element X changes", "HfO2 with n Si on cation sites and n Sn on cation sites, in a cell of 32 formula units, stress-free: the number n changes"], "method": "Plane-wave PAW DFT in our DFT code, with static nuclei, in a neutral periodic cell of 32 formula units, Hf30SiSnO64. Structures were searched with the learned potential PET-MAD, which also proposed the steps, and relaxed on r²SCAN+rVV10's forces at the k-point (¼, ¼, ¼). Values in r²SCAN, PBEsol and LDA are each relaxed again in that functional, on its own lattice, and HSE06's are single points on the r²SCAN+rVV10 structures. Energies, gaps and charges are taken on four k-points that include Γ, after a search for lower electronic states, which also tries spin in the main method, and in the others if the gap is narrow. A gap is between the last filled and the first empty level there, a defect's included. The smooth cutoff is centred at 570 eV, or 510 eV in HSE06. The cell's edges are free and its angles held, but for the monoclinic phase's own. The polar phase's long axis is a, its polar and spacer layers alternate along b, and its polar axis is c. Space groups are those of the pure oxides. Each phase was tested for a plateau by relaxing its atoms further, towards 0.001 eV/Å, and then its cell if they moved, and any fall of over 0.5 meV per formula unit was kept. The cations are in one fixed quasi-random arrangement. Coordinations are Hoppe's effective ones, with their weighted bond lengths. The search for the tetragonal phase leans against forms in which Hf and Zr lose their eighth bond, and of two searches for a sevenfold phase, one that keeps it whole is preferred to one that half collapses. Two cells' levels are lined up by the mean electrostatic potential at their O atoms. There is no vibrational, surface or interface energy.", "known_errors": ["The checks against measurements give mean differences, for r²SCAN+rVV10 unless another method is named. Our marks were set beforehand. A value's is in brackets, and changes between compositions or stresses have to be within 50% of their size, with 80% going the right way.", "The polar phase's lattice constants, against measured ones of HfO2 with Ce, Y or Zr and of ZrO2: 0.6% off on 16 values (mark 1%). This met our marks.", "The HSE06 gap, against a film of Hf0.5Zr0.5O2: 6% too high on 1 value (mark 10%). This met our marks.", "The tetragonal phase's energy over the monoclinic's at 0 K, against the heats of that change in hot HfO2 and ZrO2: 28% too high on 2 values (mark 30%); the change is 98% off. This missed our marks.", "Whether the dopants with which one lab found a high remanent polarisation (Y, La, Sr, Ba, Nd, Sm and Er) favour polar over monoclinic HfO2, at 6.25%, more than those with a low one (Al, Ga, In, Mg, Co and Ni): 42 of 42 pairs go the right way. This met our marks. The order within either group wasn't tested.", "Which way HfO2's phases move with more Y, Sr, Ba, Mg or Ce, against experiment: 5 of 6 go the right way. This met our marks. The wrong one is Mg's.", "Other dopants weren't checked, nor the effects of vacancies or strain.", "VASP's r²SCAN+rVV10 differs by 6% on 23 energies (of 36 meV per formula unit on average).", "In undoped crystals, on 33 energies (of 47 meV per formula unit on average), the differences from the RPA are 6% for r²SCAN+rVV10, 33% for r²SCAN, 13% for PBEsol, 35% for LDA and 50% for HSE06.", "A doped cell's stress-free phases are searched twice, the second time harder. So a lower form may remain.", "Another quasi-random arrangement of the dopants changed 84 energies between phases by 24% on average, and 28 meV per formula unit at most."], "doubts": ["Some of these results are doubtful; see the notes after them."], "energy_over_the_polar_phase_meV_per_formula_unit": {"monoclinic (P2₁/c)": {"r²SCAN+rVV10": -39.6, "r²SCAN": -56.3, "PBEsol": -55.2, "LDA": -45.4, "HSE06": -65.8, "methods_agree_on_the_sign": "yes"}, "antipolar orthorhombic (Pbca)": {"r²SCAN+rVV10": -4.9, "r²SCAN": 1.6, "PBEsol": -1.3, "LDA": -4.9, "HSE06": 5.0, "methods_agree_on_the_sign": "no"}, "tetragonal (P4₂/nmc)": {"r²SCAN+rVV10": 16.8, "r²SCAN": 16.0, "PBEsol": 18.0, "LDA": 16.1, "HSE06": 11.3, "methods_agree_on_the_sign": "yes"}, "non-polar orthorhombic (Pbcn)": {"r²SCAN+rVV10": 32.4, "r²SCAN": -5.5, "PBEsol": 32.4, "LDA": 83.6, "HSE06": -28.2, "methods_agree_on_the_sign": "no"}}, "lowest_of_these": {"r²SCAN+rVV10": "monoclinic", "r²SCAN": "monoclinic", "PBEsol": "monoclinic", "LDA": "monoclinic", "HSE06": "monoclinic"}, "r²SCAN+rVV10_over_the_polar_phase_in_two_other_quasi_random_arrangements_searched_once_meV_per_formula_unit": [{"monoclinic": -38.1, "antipolar": -0.2, "tetragonal": 26.3, "Pbcn": 32.3}, {"monoclinic": -39.0, "antipolar": -6.0, "tetragonal": 14.8, "Pbcn": 31.8}], "changes": {"from": "HfO2, stress-free", "the monoclinic (P2₁/c) phase's energy over the polar phase's, in meV per formula unit": {"r²SCAN+rVV10": 4.6, "r²SCAN": 5.4, "PBEsol": 5.6, "LDA": 4.2, "HSE06": 3.5, "methods_agree_on_the_sign": "yes"}, "the antipolar orthorhombic (Pbca) phase's energy over the polar phase's, in meV per formula unit": {"r²SCAN+rVV10": 14.9, "r²SCAN": 17.6, "PBEsol": 15.4, "LDA": 13.7, "HSE06": 18.4, "methods_agree_on_the_sign": "yes"}, "the tetragonal (P4₂/nmc) phase's energy over the polar phase's, in meV per formula unit": {"r²SCAN+rVV10": -64.5, "r²SCAN": -66.7, "PBEsol": -57.3, "LDA": -52.2, "HSE06": -65.9, "methods_agree_on_the_sign": "yes"}, "the non-polar orthorhombic (Pbcn) phase's energy over the polar phase's, in meV per formula unit": {"r²SCAN+rVV10": -33.5, "r²SCAN": -25.9, "PBEsol": -30.2, "LDA": -39.4, "HSE06": -24.1, "methods_agree_on_the_sign": "yes"}, "the polar phase's gap, in eV": {"r²SCAN+rVV10": -0.5, "r²SCAN": -0.44, "PBEsol": -0.63, "LDA": -0.59, "HSE06": -0.54, "methods_agree_on_the_sign": "yes"}, "the polar phase's last filled and first empty levels, in eV": {"HSE06": [0.03, -0.51]}}, "phases": {"polar orthorhombic (Pca2₁)": {"search": "PET-MAD relaxed 51 starts, of which 51 kept this phase, and r²SCAN+rVV10 refined 2.", "r²SCAN+rVV10": {"a_b_c_A": [5.251, 5.001, 5.032], "volume_per_cation_site_A3": 33.04, "by_element": {"Si": {"coordination": 5.3, "bond_A": 1.813, "bader_charge_e": 3.29}, "Hf": {"coordination": 6.6, "bond_A": 2.124, "bader_charge_e": 2.73}, "Sn": {"coordination": 6.3, "bond_A": 2.097, "bader_charge_e": 2.6}, "O": {"coordination": 3.3, "bond_A": 2.105, "bader_charge_e": -1.37}}, "mean_anion_shifts_from_fluorite_A": {"tetragonal_along_a": 0.376, "polar_along_c": 0.254, "antipolar_along_c": 0.279}, "rms_shift_from_the_pure_phase_A": 0.13}, "r²SCAN": {"a_b_c_A": [5.276, 5.015, 5.048]}, "PBEsol": {"a_b_c_A": [5.247, 5.002, 5.032]}, "LDA": {"a_b_c_A": [5.194, 4.962, 4.988]}, "gap_eV": {"r²SCAN+rVV10": 4.48, "r²SCAN": 4.54, "PBEsol": 3.75, "LDA": 3.78, "HSE06": 5.6}}, "monoclinic (P2₁/c)": {"search": "PET-MAD relaxed 59 starts, of which 59 kept this phase, and r²SCAN+rVV10 refined 3.", "r²SCAN+rVV10": {"a_b_c_A": [5.304, 5.087, 5.136], "angles_deg": [90.0, 90.0, 99.1], "volume_per_cation_site_A3": 34.21, "by_element": {"Si": {"coordination": 4.9, "bond_A": 1.79, "bader_charge_e": 3.28}, "Hf": {"coordination": 6.6, "bond_A": 2.119, "bader_charge_e": 2.72}, "Sn": {"coordination": 6.2, "bond_A": 2.092, "bader_charge_e": 2.61}, "O": {"coordination": 3.3, "bond_A": 2.102, "bader_charge_e": -1.37}}}, "r²SCAN": {"a_b_c_A": [5.329, 5.106, 5.139], "angles_deg": [90.0, 90.0, 99.2]}, "PBEsol": {"a_b_c_A": [5.295, 5.085, 5.142], "angles_deg": [90.0, 90.0, 99.3]}, "LDA": {"a_b_c_A": [5.235, 5.037, 5.106], "angles_deg": [90.0, 90.0, 99.3]}, "gap_eV": {"r²SCAN+rVV10": 4.31, "r²SCAN": 4.35, "PBEsol": 3.62, "LDA": 3.63, "HSE06": 5.42}, "last_filled_and_first_empty_levels'_shifts_from_the_polar_phase_eV": {"HSE06": [0.08, -0.11]}}, "antipolar orthorhombic (Pbca)": {"search": "PET-MAD relaxed 51 starts, of which 51 kept this phase, and r²SCAN+rVV10 refined 4.", "r²SCAN+rVV10": {"a_b_c_A": [5.201, 4.981, 5.045], "volume_per_cation_site_A3": 32.68, "by_element": {"Si": {"coordination": 4.7, "bond_A": 1.771, "bader_charge_e": 3.27}, "Hf": {"coordination": 6.8, "bond_A": 2.132, "bader_charge_e": 2.73}, "Sn": {"coordination": 6.7, "bond_A": 2.121, "bader_charge_e": 2.61}, "O": {"coordination": 3.3, "bond_A": 2.109, "bader_charge_e": -1.37}}}, "r²SCAN": {"a_b_c_A": [5.21, 4.996, 5.061]}, "PBEsol": {"a_b_c_A": [5.2, 4.982, 5.045]}, "LDA": {"a_b_c_A": [5.159, 4.94, 4.999]}, "gap_eV": {"r²SCAN+rVV10": 4.34, "r²SCAN": 4.32, "PBEsol": 3.68, "LDA": 3.71, "HSE06": 5.46}, "last_filled_and_first_empty_levels'_shifts_from_the_polar_phase_eV": {"HSE06": [0.11, -0.04]}}, "tetragonal (P4₂/nmc)": {"search": "PET-MAD relaxed 59 starts, of which 59 kept this phase, and r²SCAN+rVV10 refined 8.", "r²SCAN+rVV10": {"a_b_c_A": [5.191, 5.044, 5.057], "volume_per_cation_site_A3": 33.1, "by_element": {"Si": {"coordination": 4.0, "bond_A": 1.664, "bader_charge_e": 3.31}, "Hf": {"coordination": 6.6, "bond_A": 2.129, "bader_charge_e": 2.74}, "Sn": {"coordination": 5.8, "bond_A": 2.07, "bader_charge_e": 2.59}, "O": {"coordination": 3.2, "bond_A": 2.098, "bader_charge_e": -1.38}}, "rms_shift_from_the_pure_phase_A": 0.29, "share_of_Hf_and_Zr_with_eight_bonds_of_those_that_vacancies_allow": 0.5}, "r²SCAN": {"a_b_c_A": [5.215, 5.055, 5.069]}, "PBEsol": {"a_b_c_A": [5.186, 5.043, 5.06]}, "LDA": {"a_b_c_A": [5.128, 5.002, 5.019]}, "gap_eV": {"r²SCAN+rVV10": 4.65, "r²SCAN": 4.68, "PBEsol": 3.96, "LDA": 3.95, "HSE06": 5.78}, "last_filled_and_first_empty_levels'_shifts_from_the_polar_phase_eV": {"HSE06": [-0.08, 0.09]}}, "non-polar orthorhombic (Pbcn)": {"search": "PET-MAD relaxed 51 starts, of which 51 kept this phase, and r²SCAN+rVV10 refined 2.", "r²SCAN+rVV10": {"a_b_c_A": [5.679, 4.88, 5.174], "volume_per_cation_site_A3": 35.86, "by_element": {"Si": {"coordination": 5.8, "bond_A": 1.836, "bader_charge_e": 3.31}, "Hf": {"coordination": 5.8, "bond_A": 2.079, "bader_charge_e": 2.74}, "Sn": {"coordination": 5.9, "bond_A": 2.058, "bader_charge_e": 2.62}, "O": {"coordination": 2.9, "bond_A": 2.065, "bader_charge_e": -1.38}}}, "r²SCAN": {"a_b_c_A": [5.708, 4.883, 5.192]}, "PBEsol": {"a_b_c_A": [5.681, 4.886, 5.171]}, "LDA": {"a_b_c_A": [5.599, 4.868, 5.115]}, "gap_eV": {"r²SCAN+rVV10": 4.89, "r²SCAN": 4.83, "PBEsol": 4.2, "LDA": 4.33, "HSE06": 6.04}, "last_filled_and_first_empty_levels'_shifts_from_the_polar_phase_eV": {"HSE06": [-0.25, 0.19]}}}, "r²SCAN+rVV10_structure_of_the_polar_phase": {"cell_A": [[10.502, 0.0, 0.0], [0.0, 10.003, 0.0], [0.0, 0.0, 10.065]], "fractional_positions": {"Si": "0.0322 0.9920 0.0110", "Hf": "0.0169 0.0103 0.4964; 0.9878 0.2321 0.2365; 0.9774 0.2374 0.7531; 0.0174 0.5099 0.9987; 0.0104 0.5033 0.5038; 0.9863 0.7429 0.2506; 0.9842 0.7479 0.7515; 0.2383 0.0092 0.2474; 0.2247 0.0070 0.7586; 0.2680 0.2510 0.0083; 0.2664 0.2387 0.5023; 0.2308 0.5095 0.7462; 0.2679 0.7394 0.0010; 0.2630 0.7422 0.5001; 0.5119 0.0087 0.0008; 0.5142 0.0098 0.4994; 0.4899 0.2450 0.2526; 0.4796 0.2442 0.7493; 0.5187 0.5130 0.9966; 0.5167 0.5081 0.4992; 0.4858 0.7403 0.2496; 0.4807 0.7416 0.7469; 0.7345 0.0051 0.2471; 0.7271 0.0101 0.7463; 0.7634 0.2434 0.9966; 0.7693 0.2410 0.4937; 0.7381 0.5070 0.2477; 0.7353 0.5117 0.7484; 0.7685 0.7506 0.0010; 0.7663 0.7426 0.4995", "Sn": "0.2286 0.5051 0.2596", "O": "0.1409 0.1376 0.1200; 0.1188 0.1459 0.3730; 0.1330 0.1469 0.6317; 0.0763 0.1101 0.8834; 0.0732 0.4034 0.1735; 0.1830 0.4094 0.4372; 0.0637 0.4103 0.6817; 0.1801 0.4053 0.9224; 0.1399 0.6413 0.1286; 0.1130 0.6411 0.3774; 0.1309 0.6467 0.6262; 0.1158 0.6481 0.8774; 0.0647 0.9115 0.1657; 0.1807 0.9071 0.4206; 0.0663 0.9088 0.6715; 0.1765 0.9116 0.9443; 0.3901 0.1121 0.1280; 0.3676 0.1039 0.3755; 0.3814 0.1039 0.6274; 0.3487 0.1147 0.8782; 0.3211 0.3455 0.1847; 0.4343 0.3379 0.4321; 0.3158 0.3428 0.6780; 0.4332 0.3444 0.9312; 0.3921 0.6117 0.1200; 0.3634 0.6043 0.3703; 0.3822 0.6069 0.6207; 0.3648 0.6053 0.8717; 0.3196 0.8424 0.1784; 0.4323 0.8377 0.4315; 0.3097 0.8403 0.6823; 0.4277 0.8452 0.9237; 0.6406 0.1419 0.1241; 0.6185 0.1433 0.3730; 0.6313 0.1486 0.6223; 0.5984 0.1420 0.8753; 0.5719 0.4095 0.1753; 0.6818 0.4082 0.4248; 0.5661 0.4132 0.6805; 0.6846 0.4123 0.9247; 0.6411 0.6450 0.1226; 0.6164 0.6432 0.3729; 0.6336 0.6452 0.6224; 0.6153 0.6500 0.8727; 0.5673 0.9084 0.1775; 0.6827 0.9107 0.4280; 0.5619 0.9097 0.6764; 0.6811 0.9131 0.9293; 0.9063 0.0938 0.0943; 0.8698 0.1036 0.3606; 0.8826 0.1049 0.6144; 0.8349 0.1337 0.8515; 0.8220 0.3344 0.1773; 0.9345 0.3383 0.4204; 0.8186 0.3481 0.6666; 0.9311 0.3479 0.9263; 0.8900 0.6056 0.1265; 0.8649 0.6060 0.3759; 0.8842 0.6107 0.6267; 0.8664 0.6186 0.8769; 0.8174 0.8368 0.1834; 0.9333 0.8418 0.4278; 0.8156 0.8421 0.6812; 0.9398 0.8687 0.9363"}}, "notes_on_the_results": {"doubts": ["The cell that is listed as tetragonal is so only on average. It has distorted with the cell's own period, and only 50% of the Hf and Zr that could have eight bonds keep them. An undistorted tetragonal phase would lie higher."]}, "run_times": ["one phase's search with PET-MAD, and its r²SCAN+rVV10 relaxations in our DFT code, 20 runs (96 atoms): 159 to 1,006 s each on 8 vCPUs (AMD EPYC 9755, Intel Xeon).", "tighter r²SCAN+rVV10 relaxations of the phases in our DFT code, 15 runs (96 atoms): 64 to 124 s each on 8 vCPUs (AMD EPYC 9755).", "r²SCAN+rVV10 single points in our DFT code, with a search for lower electronic states and Bader charges (96 atoms): 2,615 s on 8 vCPUs (AMD EPYC 9755).", "the phases, bands and saddle relaxed again in r²SCAN, in our DFT code, with steps from PET-MAD (96 atoms): 3,087 s on 8 vCPUs (AMD EPYC 9755).", "tighter r²SCAN relaxations of the phases in our DFT code (96 atoms): 399 s on 8 vCPUs (AMD EPYC 9755).", "r²SCAN single points in our DFT code, with a search for lower electronic states (96 atoms): 1,160 s on 8 vCPUs (AMD EPYC 9755).", "the phases, bands and saddle relaxed again in PBEsol, in our DFT code, with steps from PET-MAD (96 atoms): 2,212 s on 8 vCPUs (AMD EPYC 9755).", "tighter PBEsol relaxations of the phases in our DFT code (96 atoms): 336 s on 8 vCPUs (AMD EPYC 9755).", "PBEsol single points in our DFT code, with a search for lower electronic states (96 atoms): 319 s on 8 vCPUs (AMD EPYC 9755).", "the phases, bands and saddle relaxed again in LDA, in our DFT code, with steps from PET-MAD (96 atoms): 2,307 s on 8 vCPUs (AMD EPYC 9755).", "tighter LDA relaxations of the phases in our DFT code (96 atoms): 281 s on 8 vCPUs (AMD EPYC 9755).", "LDA single points in our DFT code, with a search for lower electronic states (96 atoms): 333 s on 8 vCPUs (AMD EPYC 9755).", "HSE06 single points in our DFT code, with a search for lower electronic states, 2 runs (96 atoms): 79 to 115 s each on one H100.", "r²SCAN+rVV10 single points in our DFT code, with a search for lower electronic states, 3 runs (96 atoms): 266 to 443 s each on 8 vCPUs (AMD EPYC 9755)."]}